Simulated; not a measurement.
{"formula": "In7RhGeO8", "space_group": "F-43m", "property": "dielectric response", "method": {"name": "r²SCAN perturbation theory, at 0 K", "program": "dft", "known_error": "In our tests against measurements, in r²SCAN, electronic permittivities over 5, in transition metals' compounds, were typically 16% too high (12 crystals), and static ones under 20 in those compounds were 13% off (10, mostly measured at room temperature)."}, "notes": ["In our tests on crystals that have gaps under 1.5 eV and no Pb or Bi, the electronic permittivity was up to 40% off.", "The indices and the reflectance, at normal incidence, hold well below the gap and above the vibrations, and the polarisability is by Clausius and Mossotti's relation.", "Tensors have x along a and y in the plane of a and b, and a Born tensor is that of the atom at its site's listed position, with a row for each direction of the field. An element's sites are numbered in the structure's order.", "The listed frequencies are harmonic, at Γ and transverse, with each degenerate set given once. Stability away from Γ wasn't calculated.", "The static permittivity is for a cell that keeps its shape, so it leaves out any part from a piezoelectric strain.", "The remaining notes are on the crystal's structure and ground state.", "The gap of an oxide of Zn, Cd, In or tetravalent Sn in r²SCAN is often half the real one."], "caution": "Some of these results are doubtful; see the notes after them.", "structure": {"cell": {"a": 10.143}, "sites": [["In", "4a", 0, 0, 0], ["In", "24g", 0.4994, 0.25, 0.25], ["Rh", "4c", 0.25, 0.25, 0.25], ["Ge", "4b", 0.5, 0.5, 0.5], ["O", "16e", 0.6012, 0.6012, 0.6012], ["O", "16e", 0.8796, 0.8796, 0.8796]], "relaxed_in": "r²SCAN", "starting_structure": "a guess, made by putting other elements into another crystal's structure, and relaxing or resizing it with learned potentials"}, "values": {"static_permittivity": 16.5, "electronic_permittivity": 6.72, "ionic_permittivity": 9.78, "refractive_index": 2.59, "principal_refractive_indices": [2.593, 2.593, 2.593], "birefringence": 0.0, "reflectance_below_the_gap": 0.197, "electronic_polarisability_Å3_per_formula_unit": 40.9, "static_permittivity_tensor": [[16.5, 0, 0], [0, 16.5, 0], [0, 0, 16.5]], "electronic_permittivity_tensor": [[6.72, 0, 0], [0, 6.72, 0], [0, 0, 6.72]], "born_charges_e": [{"site": "In1", "mean": 3.36}, {"site": "In2", "mean": 3.03, "tensor": [[3.39, 0, 0], [0, 2.84, -0.04], [0, -0.04, 2.84]]}, {"site": "Rh", "mean": -3.32}, {"site": "Ge", "mean": 3.22}, {"site": "O1", "mean": -2.6, "tensor": [[-2.6, 0.02, 0.02], [0.02, -2.6, 0.02], [0.02, 0.02, -2.6]]}, {"site": "O2", "mean": -2.75, "tensor": [[-2.75, 0.38, 0.38], [0.38, -2.75, 0.38], [0.38, 0.38, -2.75]]}], "infrared_active_frequencies_cm-1": [85, 131, 186, 199, 273, 363, 399, 437, 661], "permittivity_that_each_adds": [0.19, 0.95, 3.53, 0.06, 0.52, 3.5, 0.86, 0.01, 0.15], "other_optical_frequencies_cm-1": [61, 97, 169, 239, 240, 332, 388, 434, 499, 712], "highest_polar_longitudinal_frequency_cm-1": 672}, "ground_state": {"method": "r²SCAN", "program": "dft", "energy_above_hull_meV_per_atom": 0, "magnetic_order": "none"}, "notes_on_the_results": {"notes": ["The k-mesh may be coarse for the vibrations. It wasn't refined further, since a small error in their forces would change the static permittivity by under 4%.", "The least direct gap is only 1.15 eV in r²SCAN, whose gaps are usually too narrow, so the electronic permittivity and the figures that grow with it may be too large. In our tests r²SCAN's ε∞ was 7% above measurement in GaAs, but 29% in Cu₂O, whose band edge has d states.", "Of the 9.78 that the ions add to the mean permittivity, 3.53 comes from the vibration at 186 cm⁻¹ (kinetic energy 47% Ge, 30% O and 23% In), 3.50 from that at 363 cm⁻¹ (77% O and 17% Ge) and 0.95 from that at 131 cm⁻¹ (75% In and 17% Rh). The lowest vibration that adds 0.1 or more is at 85 cm⁻¹ (88% In), and adds 0.19. The polar vibrations' mean frequency, weighted by what each adds and taken over inverse squares, is 208 cm⁻¹.", "The lowest optical vibration's kinetic energy is 98% In, and the highest one's 100% O."]}, "run_times": {"this_property": ["r²SCAN DFPT Γ-point phonons, permittivity and Born charges with their ground state (17 atoms, 5×5×5 k-mesh, further k-points of its own for the field's response): 91 s on 16 vCPUs (AMD EPYC)."]}}